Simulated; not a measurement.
{"formula": "Mg3(BO3)2", "space_group": "Pnnm", "property": "the electronic and static permittivities, Born charges and optical vibrations at Γ", "method": {"name": "the dielectric response, starting from the crystal as relaxed in LDA", "program": "our DFT code", "run_in": "LDA", "as_run": ["Our DFT code calculated the response to a field and the vibrations at Γ by perturbation theory in LDA, for the relaxed crystal."], "by_quantity": ["birefringence: LDA, of the electrons alone, at long wavelengths; in size", "refractive index: LDA, of the electrons alone, at long wavelengths"], "in_general": "Perturbation theory gives the electronic permittivity and, except in most magnets, the Born charges. Where it can't take the ground state's functional, another stands in. Harmonic vibrations give the ions' part. Against measurements, r²SCAN's electronic permittivity was typically 5% off (HSE06's 2%), at worst 31% high or 66% low, and the top frequency 3%. Across 120 crystals, r²SCAN's static permittivity was typically 4% off below 20, and 21% above. Our DFT code gives the electrons' response and force constants. A repeat uses VASP. Our own scripts take slopes where runs give only forces or Berry phases, impose symmetry and sum rules, find the modes, and apply Gonze and Lee's formulas."}, "notes": ["Our DFT code calculated the response to a field and the vibrations at Γ by perturbation theory in LDA, for the relaxed crystal."], "structure": {"cell": {"a": 4.456, "b": 5.309, "c": 8.329}, "sites": [["Mg", "2a", 0, 0, 0], ["Mg", "4f", 0, 0.5, 0.1867], ["B", "4g", 0.4527, 0.2577, 0], ["O", "4g", 0.2502, 0.6758, 0], ["O", "8h", 0.2032, 0.7037, 0.3602]], "relaxed_in": "LDA", "starting_structure": "a measured one from the Crystallography Open Database"}, "values": {"electronic_permittivity": 2.93, "static_permittivity": 7.3, "refractive_index": 1.712, "birefringence": 0.021, "lowest_optical_vibration_at_Γ_in_cm⁻¹": 157, "highest_vibration_at_Γ_without_the_longitudinal_shift_in_cm⁻¹": 1331, "highest_vibration_at_Γ_with_the_longitudinal_shift_in_cm⁻¹": 1423}, "notes_on_the_results": {"notes": ["Electronic permittivity ε∞, with the ions held: 2.97 along a, 2.92 along b and 2.90 along c, with a mean of 2.93. Well below the gap and above the vibrations, the mean gives a refractive index of 1.712, and the birefringence is 0.021.", "Born charges in e, as means over directions: Mg1 +1.99 (principal values +1.60, +2.13 and +2.24), Mg2 +2.10, B +2.12 (principal values +1.42, +2.31 and +2.65), O1 −1.80 (principal values −2.44, −1.69 and −1.26), O2 −1.71 (principal values −2.25, −1.50 and −1.39).", "Static permittivity, with the ions free and the cell held: 7.51 along a, 7.30 along b and 6.96 along c, with a mean of 7.25. Of the 4.32 that the ions add to the mean, 0.80 comes from the vibration at 376 cm⁻¹ (kinetic energy 61% Mg and 37% O), 0.62 from that at 437 cm⁻¹ (57% Mg and 40% O) and 0.59 from that at 351 cm⁻¹ (73% Mg and 21% O). The lowest vibration that adds 0.1 or more is at 157 cm⁻¹ (59% O, 28% Mg and 13% B), and adds 0.15. The polar vibrations' mean frequency, weighted by what each adds and taken over inverse squares, is 355 cm⁻¹.", "Optical vibrations at Γ, without the longitudinal shift, run from 157 to 1331 cm⁻¹, and number 63. The lowest one's kinetic energy is 59% O, 28% Mg and 13% B, and the highest one's 70% B and 29% O. With the field that a long polar wave brings, the highest frequency in any direction is 1423 cm⁻¹."]}, "run_times": {"this_calculation": ["Our DFT code, LDA DFPT Γ-point phonons, permittivity and Born charges with their ground state (22 atoms, 48 k-points, further k-points of its own for the field's response): 18 s on 16 vCPUs (AMD EPYC)."]}}